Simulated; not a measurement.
{"formula": "Sc2O3", "space_group": "Ia-3", "property": "the elastic constants, and the bulk, shear and Young's moduli", "method": {"name": "small strains, starting from the crystal as relaxed in r²SCAN", "program": "our DFT code", "run_in": "r²SCAN", "as_run": ["Our DFT code strained the relaxed crystal, in r²SCAN."], "in_general": "The cell is strained slightly along each independent direction, its atoms are relaxed, and the elastic constants are read from the stresses, in the ground state's own method and magnetic order. The moduli are Hill's means for a dense polycrystal at 0 K. They say how a perfect crystal gives at first, and nothing of when it yields or breaks. Our DFT code, VASP or ABINIT gives the forces and stresses, and our own scripts fit the constants to them. Outside our DFT code they also relax the atoms, and they correct VASP's stress for its cutoff."}, "notes": ["Our DFT code strained the relaxed crystal, in r²SCAN."], "values": {"bulk_modulus_in_GPa": 182, "shear_modulus_in_GPa": 87, "Young's_modulus_in_GPa": 225}, "structure": {"cell": {"a": 9.836}, "sites": [["Sc", "8a", 0, 0, 0], ["Sc", "24d", 0.2859, 0, 0.25], ["O", "48e", 0.0955, 0.1415, 0.6311]], "relaxed_in": "r²SCAN", "starting_structure": "a measured one from the Crystallography Open Database"}, "notes_on_the_results": {"notes": ["Elastic constants in GPa (atoms relaxed under strains of about 1%): C₁₁ = 287, C₁₂ = 130, C₄₄ = 92.5.", "A polycrystal, by Hill's mean: bulk modulus 182 GPa, shear modulus 86.8 GPa, Young's modulus 225 GPa, Poisson's ratio 0.29."]}, "run_times": {"this_calculation": ["Our DFT code, r²SCAN relaxation in a fixed cell for the elastic constants, 3 runs (40 atoms, 4×4×4 k-mesh): from 7 s (1 step) to 1.9 min (4 steps) on 16 vCPUs, summing to 3.4 min."]}}